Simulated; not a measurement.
{"formula": "Na3CeRh2Se6", "space_group": "C2/m", "property": "plasma frequency and Fermi velocity", "method": {"name": "r²SCAN", "program": "The DFT code and BoltzTraP2 26.3.1", "known_error": "In our tests on 28 metals, its plasma frequencies missed the measured ones by 13% in the median and were mostly too high, most of all in the magnets Fe and FeSn, at 1.7 and 2.6 times the measured."}, "notes": ["BoltzTraP2 interpolated the bands from 597 irreducible k-points. The sums over the Fermi surface are at 300 K, without spin–orbit coupling. The plasma frequency is Drude's, unscreened. All electrons are taken to have one mean free path λ, which isn't calculated. Correlations that make electrons heavier are left out.", "These are the figures of the magnetic order that is given, and can change much with that order.", "Where Ce's 4f states lie at the Fermi level, their correlation can make the real velocity and plasma frequency far lower.", "The remaining notes are on the crystal's structure and ground state.", "r²SCAN leaves the 4f electron of trivalent Ce at the Fermi level, which can make an insulator a metal. A partly filled 4f shell has several states in r²SCAN, and a calculation can end in one that is up to 0.1 eV per atom above the lowest.", "r²SCAN can give a metal moments that are too large, or that the real one lacks, and can choose the wrong order."], "caution": "The crystal's structure or ground state is in some doubt; see the notes after the results.", "structure": {"cell": {"a": 6.636, "b": 11.546, "c": 7.389, "beta": 108.03}, "sites": [["Na", "2a", 0, 0, 0], ["Na", "4g", 0, 0.3439, 0], ["Ce", "2d", 0, 0.5, 0.5], ["Rh", "4h", 0, 0.1674, 0.5], ["Se", "4i", 0.1959, 0, 0.7111], ["Se", "8j", 0.2395, 0.1886, 0.2893]], "relaxed_in": "r²SCAN", "starting_structure": "a calculated one from the Alexandria database"}, "values": {"plasma_frequency_eV": 0.57, "rms_fermi_velocity_1e5_m_per_s": 0.98, "resistivity_times_mean_free_path_1e-16_ohm_m2": 218, "lowest_plasma_frequency_eV": 0.43, "highest_plasma_frequency_eV": 0.64, "resistivity_times_mean_free_path_along_best_axis_1e-16_ohm_m2": 187, "resistivity_times_mean_free_path_along_worst_axis_1e-16_ohm_m2": 305, "spin_polarisation_of_current_percent": 75}, "ground_state": {"method": "r²SCAN", "program": "dft", "energy_above_hull_meV_per_atom": 78, "magnetic_order": "ferromagnetic", "kind_of_order_is_decided_in_this_method": false}, "notes_on_the_results": {"notes": ["The plasma frequency is 0.64 eV along b, 0.63 at 5° from [101] and 0.43 at 12° from [10−1], with a root mean square of 0.57.", "The resistivity times λ is 187 × 10⁻¹⁶ Ω m² along b, 193 at 6° from [101] and 305 along [10−1], with a harmonic mean of 218.", "The mean plasma frequency is 0.54 eV for the majority spin and 0.20 eV for the minority spin, which add in squares. In these sums the two spins have 0.28 and 0.02 states per eV and atom, with root-mean-square velocities of 0.94 and 1.44 × 10⁵ m/s. With one relaxation time, the current's spin polarisation is 75%, in favour of the majority spin.", "The remaining notes are on the crystal's structure and ground state.", "The magnetic order is undecided, since the states that were compared may fill their orbitals differently.", "The ground state's Fermi level lies about 0.2 eV above a gap of about 0.8 eV, with 1 electron between them for every 12 atoms."]}, "run_times": {"this_property": ["r²SCAN single point with band energies, 5 runs (12 atoms, 384 k-points, spin-polarised): from 2.9 min (bands at 227 k-points) to 8.3 min (bands at 320 k-points) on 16 vCPUs, summing to 27 min.", "BoltzTraP2, band interpolation and Boltzmann transport, 3 runs (12 atoms, 6 bands): from 3 s (88 irreducible k-points) to 4 s (597 irreducible k-points) on 4 vCPUs (AMD EPYC), summing to 11 s.", "Together these used 7.2 vCPU-hours."]}}